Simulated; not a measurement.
{"formula": "PdCu2Zn8", "space_group": "Imm2", "property": "relaxed structure and formation energy", "method": {"name": "r²SCAN", "program": "dft", "known_error": "On alloys and other crystals with few anions or none in our tests, it missed measured formation enthalpies by 0.05 eV per atom and volumes by 1.5% on average. Its competing phases and elements may have used any of our builds. Put on one zero, their energies agreed within 0.13 meV per atom in nine of ten, but about one magnetic run in fifty ended in another state."}, "notes": ["The hull is built from a list of measured and predicted phases of these elements, in the same method. Most of those were relaxed by a learned potential and then loosely by DFT, which in a few left the potential's cell as it was.", "In our tests the cohesive energies of 22 transition metals missed by 0.4 eV per atom on average, and a compound carries its elements' errors in proportion.", "The states at the Fermi level are averaged over about 0.1 eV.", "A label such as Zn1 counts that element's sites, in the structure's order.", "The formation energy is relative to fcc Pd (ferromagnetic in r²SCAN, unlike the real metal; the moments lower that metal by about 10 meV per Pd atom), fcc Cu and hcp Zn.", "Our list of phases has no other structure of this formula, so none was compared."], "structure": {"cell": {"a": 4.093, "b": 12.076, "c": 6.154}, "sites": [["Pd", "2a", 0, 0, 0], ["Cu", "4d", 0, 0.3509, 0.0544], ["Zn", "2a", 0, 0, 0.5699], ["Zn", "2b", 0, 0.5, 0.7878], ["Zn", "4d", 0, 0.166, 0.2808], ["Zn", "4d", 0, 0.1923, 0.7659], ["Zn", "4d", 0, 0.3643, 0.4762]], "relaxed_in": "r²SCAN", "before_relaxation": {"source": "a calculated one from the Alexandria database", "space_group": "C2", "cell": {"a": 12.806, "b": 6.356, "c": 4.132, "beta": 108.1}, "sites": [["Pd", "2a", 0, 0, 0], ["Cu", "4c", 0.1482, 0.4422, 0.6478], ["Zn", "2a", 0, 0.4212, 0], ["Zn", "2b", 0, 0.7108, 0.5], ["Zn", "4c", 0.1341, 0.0255, 0.6316], ["Zn", "4c", 0.1635, 0.7175, 0.1656], ["Zn", "4c", 0.1949, 0.2324, 0.1925]]}}, "values": {"formation_energy_eV_per_atom": -0.132, "energy_above_hull_meV_per_atom": 77, "cohesive_energy_eV_per_atom": 2.28, "band_gap_eV": 0.0, "states_at_fermi_level_per_eV_per_atom": 0.26, "unenhanced_sommerfeld_coefficient_mJ_per_K2_per_mol_of_atoms": 0.61, "density_g_per_cm3": 8.26, "volume_Å3_per_atom": 13.82, "magnetic_order": "none", "dimensions_of_bonding": 3, "is_polar": true, "nearest_neighbours_Å": {"Cu–Zn": 2.44, "Zn–Zn": 2.52, "Pd–Zn": 2.63}, "neighbours": {"Pd": "11 Zn at 2.63 to 2.73 Å", "Cu": "10 Zn at 2.44 to 2.73 Å", "Zn1": "6 Zn (2 at 2.62 and 4 at 2.68 Å), 1 Pd at 2.65 Å and 4 Cu at 2.73 Å", "Zn2": "2 Cu at 2.44 Å, 8 Zn (2 at 2.52, 2 at 2.68 and 4 at 2.87 Å) and 2 Pd at 2.71 Å [cuboctahedron]", "Zn3": "3 Cu (1 at 2.63 and 2 at 2.66 Å), 1 Pd at 2.65 Å and 9 Zn at 2.67 to 3.00 Å", "Zn4": "3 Cu (2 at 2.48 and 1 at 2.61 Å), 7 Zn at 2.52 to 3.00 Å and 1 Pd at 2.73 Å", "Zn5": "7 Zn at 2.52 to 2.80 Å, 1 Cu at 2.60 Å and 2 Pd at 2.63 Å"}, "shortest_distances_of_other_pairs_Å": {"Cu–Cu": 3.6, "Pd–Cu": 3.87}, "lowest_mixture_of_other_formulas": [{"formula": "Cu5Zn8", "space_group": "I-43m", "share_of_atoms": 0.473, "formation_energy_eV_per_atom": -0.126, "structure_is_from": "the Materials Project"}, {"formula": "Pd2Zn11", "space_group": "I-43m", "share_of_atoms": 0.425, "formation_energy_eV_per_atom": -0.261, "structure_is_by_analogy": true}, {"formula": "PdZn3", "space_group": "I4/mmm", "share_of_atoms": 0.102, "formation_energy_eV_per_atom": -0.376, "structure_is_from": "the Materials Project"}], "energy_above_that_mixture_meV_per_atom": 77}, "notes_on_the_results": {"notes": ["DFT reaches this structure both by itself and after a learned potential has taken the relaxation's first steps. No distortion of lower symmetry was looked for, except any that an order of spins or orbitals brings, so the crystal may be unstable against one.", "The crystal's relaxation began in space group C2 with 11 atoms in the primitive cell, and ended within 0.03 Å of the higher symmetry of space group Imm2.", "No lower state came from starting with parallel spins."]}, "run_times": {"relaxation_and_ground_state": ["The learned potential PET-MAD, first guess at the structure, which DFT may not use (11 atoms): 12 s on 4 vCPUs (Intel Xeon).", "r²SCAN single point, 6 runs (11 atoms): from 15 s (60 k-points, spin-polarised) to 31 s (576 k-points) on 4 vCPUs (AMD EPYC), summing to 2.1 min.", "r²SCAN relaxation, 3 runs (11 atoms): from 11 s (120 k-points, 5 steps) to 37 s (576 k-points, 5 steps) on 16 vCPUs, summing to 70 s.", "r²SCAN single point with band energies (11 atoms, 320 k-points, bands at 249 k-points): 21 s on 16 vCPUs (AMD EPYC).", "Together these used 34 vCPU-minutes."]}}